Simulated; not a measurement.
{"formula": "CaPdAuSn", "space_group": "F-43m", "property": "relaxed structure and formation energy", "method": {"name": "r²SCAN", "program": "dft", "known_error": "On alloys and other crystals with few anions or none in our tests, it missed measured formation enthalpies by 0.05 eV per atom and volumes by 1.5% on average. Its competing phases and elements may have used any of our builds. Put on one zero, their energies agreed within 0.13 meV per atom in nine of ten, but about one magnetic run in fifty ended in another state."}, "notes": ["A learned potential took the relaxation's first steps, and DFT finished it. No distortion of lower symmetry was looked for, except any that an order of spins or orbitals brings, so the crystal may be unstable against one.", "The values with spin–orbit coupling rest on a further run, with no atom moved. All the others leave it out.", "The hull is built from a list of measured and predicted phases of these elements, in the same method. Most of those were relaxed by a learned potential and then loosely by DFT, which in a few left the potential's cell as it was.", "In our tests the cohesive energies of 22 transition metals missed by 0.4 eV per atom on average, and a compound carries its elements' errors in proportion.", "The states at the Fermi level are averaged over about 0.1 eV.", "The formation energy is relative to fcc Ca, fcc Pd (ferromagnetic in r²SCAN, unlike the real metal; the moments lower that metal by about 10 meV per Pd atom), fcc Au and grey Sn.", "Our list of phases has no other structure of this formula, so none was compared.", "r²SCAN puts grey tin, the reference for Sn, about 0.1 eV per atom too far below white tin, the metal (against the real difference in Mehl et al., arXiv:2010.07168). So a metal's formation energy can be about 0.1 eV too high for each Sn atom, as our fit to measured intermetallics also finds, with a wide scatter. That changes its energy above the hull only where elemental Sn is a competing phase."], "structure": {"cell": {"a": 6.86}, "sites": [["Ca", "4a", 0, 0, 0], ["Pd", "4c", 0.25, 0.25, 0.25], ["Au", "4d", 0.75, 0.75, 0.75], ["Sn", "4b", 0.5, 0.5, 0.5]], "relaxed_in": "r²SCAN", "before_relaxation": {"source": "a calculated one from the Alexandria database", "space_group": "F-43m", "cell": {"a": 6.926}, "sites": [["Ca", "4a", 0, 0, 0], ["Pd", "4c", 0.25, 0.25, 0.25], ["Au", "4d", 0.75, 0.75, 0.75], ["Sn", "4b", 0.5, 0.5, 0.5]]}}, "values": {"formation_energy_eV_per_atom": -0.623, "energy_above_hull_meV_per_atom": 119, "cohesive_energy_eV_per_atom": 3.84, "band_gap_eV": 0.0, "states_at_fermi_level_per_eV_per_atom": 0.38, "unenhanced_sommerfeld_coefficient_mJ_per_K2_per_mol_of_atoms": 0.9, "density_g_per_cm3": 9.51, "volume_Å3_per_atom": 20.17, "magnetic_order": "none", "formation_energy_with_spin_orbit_eV_per_atom": -0.618, "band_gap_with_spin_orbit_eV": 0.0, "states_at_fermi_level_with_spin_orbit_per_eV_per_atom": 0.39, "dimensions_of_bonding": 3, "is_polar": false, "nearest_neighbours_Å": {"Ca–Au": 2.97, "Ca–Pd": 2.97, "Pd–Sn": 2.97}, "neighbours": {"Ca": "4 Pd at 2.97 Å, 4 Au at 2.97 Å and 6 Sn at 3.43 Å", "Pd": "4 Ca at 2.97 Å, 4 Sn at 2.97 Å and 6 Au at 3.43 Å", "Au": "4 Ca at 2.97 Å, 4 Sn at 2.97 Å and 6 Pd at 3.43 Å", "Sn": "4 Pd at 2.97 Å, 4 Au at 2.97 Å and 6 Ca at 3.43 Å"}, "lowest_mixture_of_other_formulas": [{"formula": "CaPd3Sn2", "space_group": "Pnma", "share_of_atoms": 0.5, "formation_energy_eV_per_atom": -0.701, "structure_is_by_analogy": true}, {"formula": "CaAu2", "space_group": "Imma", "share_of_atoms": 0.25, "formation_energy_eV_per_atom": -0.763, "structure_is_from": "the Materials Project"}, {"formula": "CaAuSn", "space_group": "Pnma", "share_of_atoms": 0.25, "formation_energy_eV_per_atom": -0.802, "structure_is_from": "the Materials Project"}], "energy_above_that_mixture_meV_per_atom": 119}, "notes_on_the_results": {"notes": ["No lower state came from starting with parallel or opposed spins."]}, "run_times": {"relaxation_and_ground_state": ["The learned potential PET-MAD, first guess at the structure, which DFT may not use (4 atoms): 14 s on 4 vCPUs (AMD EPYC).", "r²SCAN single point, 8 runs: from 4 s (4 atoms, 5×5×5 k-mesh, spin-polarised) to 22 s (8 atoms, 256 k-points, spin-polarised, light settings) on 4 vCPUs (AMD EPYC), summing to 84 s.", "r²SCAN relaxation, 2 runs (4 atoms): 6 s (8×8×8 k-mesh, 3 steps) and 30 s (14×14×14 k-mesh, 5 steps) on 4 vCPUs (AMD EPYC).", "r²SCAN single point with band energies (4 atoms, 8×8×8 k-mesh, bands at 108 k-points): 11 s on 4 vCPUs (AMD EPYC).", "r²SCAN single point with density of states (4 atoms, 12×12×12 k-mesh): 12 s on 4 vCPUs (AMD EPYC).", "r²SCAN+SOC single point with density of states (4 atoms, 12×12×12 k-mesh): 23 s on 16 vCPUs (AMD EPYC).", "Together these used 17 vCPU-minutes."]}}